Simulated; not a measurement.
{"formula": "Na3MnCr2S6", "space_group": "C2/m", "property": "electric field gradients and quadrupole couplings", "method": {"name": "r²SCAN", "program": "dft", "known_error": "In our tests on 74 crystals, none a known magnet or with a U, 83 quadrupole couplings lay typically 10% from the measured ones, but small ones can be far off, and in four salts with nearly degenerate d orbitals Fe's Mössbauer splittings were mostly 1.6 to 3 times too large."}, "notes": ["The gradients are for atoms at rest. Vzz is the tensor's principal value of largest size. A coupling is the size of eQVzz/h, for the isotope's tabulated quadrupole moment Q (Stone, IAEA, INDC(NDS)-0833, 2021). A site's number counts its element's sites in the structure's order.", "The gradients are those of the magnetic state, whose order, uneven filling of the orbitals or slight distortion can give a site a gradient or an asymmetry that the structure's symmetry forbids. Where it makes a site's atoms differ, the largest is given. An NQR line leaves out the hyperfine field of that order, which would split it.", "The remaining notes are on the crystal's structure and ground state.", "r²SCAN can choose the wrong magnetic order, or give one to a crystal that really has none."], "caution": "Some of these results are doubtful; see the notes after them.", "values": {"sites": {"Na1": {"Vzz_1e21_V_per_m2": -0.94, "asymmetry": 0.41, "Vzz_axis": "at 14° to its shortest bond (to S)", "isotope": "23Na", "quadrupole_coupling_size_MHz": 2.38, "highest_NQR_line_MHz": 1.22}, "Na2": {"Vzz_1e21_V_per_m2": -0.45, "asymmetry": 0.39, "Vzz_axis": "at 42° to its shortest bond (to S)", "isotope": "23Na", "quadrupole_coupling_size_MHz": 1.14, "highest_NQR_line_MHz": 0.583}, "Mn": {"Vzz_1e21_V_per_m2": -3.66, "asymmetry": 0.21, "isotope": "55Mn", "quadrupole_coupling_size_MHz": 29.2, "highest_NQR_line_MHz": 8.68}, "Cr": {"Vzz_1e21_V_per_m2": 1.39, "asymmetry": 0.56, "isotope": "53Cr", "quadrupole_coupling_size_MHz": 5.03, "highest_NQR_line_MHz": 2.64}, "S1": {"Vzz_1e21_V_per_m2": -3.72, "asymmetry": 0.43, "isotope": "33S", "quadrupole_coupling_size_MHz": 6.24, "highest_NQR_line_MHz": 3.21}, "S2": {"Vzz_1e21_V_per_m2": 2.65, "asymmetry": 0.86, "isotope": "33S", "quadrupole_coupling_size_MHz": 4.44, "highest_NQR_line_MHz": 2.48}}}, "structure": {"cell": {"a": 6.291, "b": 10.663, "c": 6.827, "beta": 108.58}, "sites": [["Na", "2a", 0, 0, 0], ["Na", "4g", 0, 0.3352, 0], ["Mn", "2d", 0, 0.5, 0.5], ["Cr", "4h", 0, 0.1651, 0.5], ["S", "4i", 0.2215, 0, 0.7127], ["S", "8j", 0.2337, 0.334, 0.6965]], "relaxed_in": "r²SCAN", "starting_structure": "a calculated one from the Alexandria database"}, "ground_state": {"method": "r²SCAN", "program": "dft", "energy_above_hull_meV_per_atom": 18, "magnetic_order": "ferromagnetic", "kind_of_order_is_decided_in_this_method": false}, "notes_on_the_results": {"notes": ["Where the asymmetry is near 1, Vzz's sign and axis say little.", "The remaining notes are on the crystal's structure and ground state.", "The magnetic order is undecided, since the lowest states are too close to rank with confidence.", "The gap depends on the order: in r²SCAN and on the same k-points, another state, with opposed spins and no net moment, has a gap that is 0.23 eV wider.", "Calculated moments can open a gap as narrow as this crystal's in one that is really a metal, as r²SCAN's do in TaSe₂, though a real gap may also be wider."]}, "run_times": {"this_property": ["r²SCAN single point with electric field gradients (12 atoms, 288 k-points, spin-polarised): 44 s on 16 vCPUs (Intel Xeon)."]}}